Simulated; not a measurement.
{"formula": "Hg3TiO2F6", "space_group": "R-3m", "property": "electric field gradients and quadrupole couplings", "method": {"name": "r²SCAN+rVV10", "program": "dft", "known_error": "These runs use's own PAW data, which differ from the ground state's."}, "notes": ["The gradients are for atoms at rest. Vzz is the tensor's principal value of largest size. A coupling is the size of eQVzz/h, for the isotope's tabulated quadrupole moment Q (Stone, IAEA, INDC(NDS)-0833, 2021).", "Spin–orbit coupling is left out, which can move the gradients at and beside Hg. In our tests it moved some heavy elements' by next to nothing, and Bi's in Bi₂Se₃ by over half.", "We haven't compared a gradient at Hg with measurement, so the known error doesn't cover it.", "The remaining notes are on the crystal's structure and ground state.", "The gap of a halide in r²SCAN+rVV10 is typically 25 to 35% too narrow, by our tests."], "structure": {"cell": {"a": 7.218, "c": 11.316}, "sites": [["Hg", "9d", 0.5, 0, 0.5], ["Ti", "3b", 0, 0, 0.5], ["O", "6c", 0, 0, 0.1657], ["F", "18h", 0.1214, 0.8786, 0.5962]], "relaxed_in": "r²SCAN+rVV10", "starting_structure": "a calculated one, made by putting other elements into a structure from the Materials Project or the Crystallography Open Database and relaxing it with the learned potential PET-OMat"}, "values": {"sites": {"Hg": {"Vzz_1e21_V_per_m2": -47.9, "asymmetry": 0.08, "Vzz_axis": "at right angles to c (towards a neighbouring O)", "isotope": "201Hg", "quadrupole_coupling_size_MHz": 449, "highest_NQR_line_MHz": 225}, "Ti": {"Vzz_1e21_V_per_m2": -0.62, "asymmetry": 0.0, "isotope": "49Ti", "quadrupole_coupling_size_MHz": 3.69, "highest_NQR_line_MHz": 0.79}, "O": {"Vzz_1e21_V_per_m2": -17.3, "asymmetry": 0.0, "isotope": "17O", "quadrupole_coupling_size_MHz": 10.7, "highest_NQR_line_MHz": 3.22}, "F": {"Vzz_1e21_V_per_m2": 3.67, "asymmetry": 0.02}}}, "ground_state": {"method": "r²SCAN+rVV10", "program": "dft", "energy_above_hull_meV_per_atom": 0, "magnetic_order": "none"}, "notes_on_the_results": {"notes": ["Among the atoms of Hg, Vzz lies along 3 different directions."]}, "run_times": {"this_property": ["r²SCAN+rVV10 single point with electric field gradients (12 atoms, 200 k-points): 15 s on 4 vCPUs (Intel Xeon)."]}}